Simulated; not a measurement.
{"formula": "MnWF6", "space_group": "R-3", "property": "band gap and magnetic moments under pressure", "method": {"name": "r²SCAN+U (U = 1.7 eV on Mn and 3 eV on W), from cells of slightly less and more volume with the shape and atoms relaxed, at 0 K", "program": "dft", "known_error": "In our tests of r²SCAN on nine mostly stiff crystals without moments, the gap's dE/d ln V was on average 1.0 eV from the measured one and its dE/dP 7 meV per GPa, though a soft crystal's error per GPa can be many times that, and those tests say nothing of a magnet's slopes."}, "notes": ["The slopes leave out spin–orbit coupling, which can change them.", "The remaining notes are on the crystal's structure and ground state.", "The gap in r²SCAN+U may be too narrow, but a U on Mo or W can also open a gap in a crystal that is really a metal.", "The magnetic orders were compared without spin–orbit coupling, which is strong on W, and can change which is lowest.", "r²SCAN+U can choose the wrong magnetic order, or give one to a crystal that really has none."], "caution": "Some of these results are doubtful; see the notes after them.", "structure": {"cell": {"a": 5.205, "c": 14.66}, "sites": [["Mn", "3a", 0, 0, 0], ["W", "3b", 0, 0, 0.5], ["F", "18f", 0.0149, 0.38, 0.248]], "relaxed_in": "r²SCAN+U (U = 1.7 eV on Mn and 3 eV on W)", "starting_structure": "a calculated one from the Alexandria database"}, "values": {"gap_slope_with_pressure_meV_per_GPa": 21.1, "gap_slope_with_log_volume_eV": -0.31, "least_direct_gap_slope_with_log_volume_eV": 0.09, "log_moment_slope_with_log_volume": 0.01, "hydrostatic_bulk_modulus_GPa": 14.6}, "ground_state": {"method": "r²SCAN+U", "program": "dft", "energy_above_hull_meV_per_atom": 0, "band_gap_eV": 2.29, "band_gap_with_spin_orbit_eV": 2.2, "magnetic_order": "ferrimagnetic"}, "notes_on_the_results": {"notes": ["With 2% less and more volume (steps of 0.02 in ln V), and the shape and atoms relaxed, in the same magnetic order, the pressure changes by +0.32 and −0.27 GPa, which is a bulk modulus of 14.6 GPa. Each 1% of volume changes a by 0.56% and c by −0.12%.", "The r²SCAN+U gap changes by +6 meV when squeezed and by −6 meV when stretched, so dE/d ln V is −0.31 eV and dE/dP is 21.1 meV per GPa.", "The least direct gap changes by −2 meV when squeezed and by +2 meV when stretched, so its dE/d ln V is 0.09 eV and its dE/dP is −6.0 meV per GPa.", "The integral of the spin density's size, which is 0.85 μB per atom, changes by −0.02% when squeezed and by +0.02% when stretched, so d ln m/d ln V is 0.01. The net moment doesn't change.", "In this method a strain lowers the structure's energy, so it is mechanically unstable, and these results are for it with its symmetry kept.", "A slope of under 1 eV in the volume is within the method's error, so even its sign is unsure."]}, "run_times": {"this_property": ["r²SCAN+U relaxation in a fixed cell, 5 runs (8 atoms, 7×7×7 k-mesh, spin-polarised): from 9 s (1 step) to 16 s (4 steps) on 16 vCPUs (AMD EPYC), summing to 63 s.", "r²SCAN+U single point with band energies, 3 runs (8 atoms, 7×7×7 k-mesh, bands at 52 k-points, spin-polarised): 7 to 10 s each on 16 vCPUs (AMD EPYC), summing to 27 s.", "Together these used 24 vCPU-minutes."]}}